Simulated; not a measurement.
{"formula": "Dy", "space_group": "P6_3/mmc", "property": "sound speeds, the Debye temperature, and rough estimates of the thermal conductivity", "method": {"name": "Christoffel's equation for sound, starting from the crystal as relaxed in revPBE+D3", "program": "dft", "run_in": "revPBE+D3", "by_quantity": ["Debye temperature, longitudinal speed of sound, transverse speed of sound: revPBE+D3, from the elastic constants"], "in_general": "The elastic constants, from strained cells in the ground state's own method, give the speeds and the Debye temperature. Cahill's model gives the conductivity of a glass, and Slack's formula a rough one for the crystal, with no scattering calculated and the anharmonicity guessed from Poisson's ratio. In our test on 51 measured crystals, with r²SCAN's elastic constants, Slack's was typically off by a factor of 2.6, either way. The ground state's own program gives the stresses. Our own scripts fit the elastic constants to them, and apply the published formulas.", "caveats": ["Our PAW files hold the 4f electrons of Dy in the core, as those of a trivalent ion, so its 4f moments and levels are left out unless a method treats that shell by name."]}, "values": {"longitudinal_sound_speed_of_a_polycrystal_in_km/s": 2.92, "shear_sound_speed_of_a_polycrystal_in_km/s": 1.73, "Debye_mean_of_the_sound_speeds_in_km/s": 1.91, "highest_sound_speed_in_any_direction_in_km/s": 3.16, "lowest_sound_speed_in_any_direction_in_km/s": 1.69, "acoustic_impedance_of_a_polycrystal_in_MRayl": 26.2, "Debye_temperature_from_the_elastic_constants_in_K": 183, "least_lattice_thermal_conductivity_at_300_K_by_Cahill's_model_in_W/(m_K)": 0.36, "lattice_thermal_conductivity_at_300_K_by_Slack's_formula_in_W/(m_K)": null}, "structure": {"cell": {"a": 3.543, "c": 5.538}, "sites": [["Dy", "2c", "1/3", "2/3", 0.25]], "relaxed_in": "revPBE+D3", "starting_structure": "a measured one from the Crystallography Open Database"}, "notes_on_the_results": {"notes": ["Sound, from the elastic constants by the DFT code's revPBE+D3: in a polycrystal 2.92 km/s lengthwise and 1.73 in shear, from a bulk modulus of 40.8 GPa, a shear modulus of 26.8 GPa and a density of 8.97 g/cm³. Its acoustic impedance is 26.2 MRayl.", "The three waves' speeds in km/s are 2.86, 1.73 and 1.69 along a; 3.16, 1.69 and 1.69 along c. Over all directions they range from 1.69 to 3.16.", "Debye temperature: 183 K, from a mean speed of 1.91 km/s, which is over the single crystal's directions and weights the slowest waves most.", "Cahill's model gives 0.36 W/(m K) at 300 K for the conductivity that its lattice would have as a glass, which is roughly the least that it could have.", "In revPBE+D3 it is a metal, whose electrons carry and scatter heat, so Slack's estimate is left out."]}, "run_times": {"this_calculation": ["revPBE+D3 relaxation in a fixed cell for the elastic constants, 2 runs (2 atoms, 7,935 k-points, 1 step): 3 s each on 4 vCPUs (AMD EPYC).", "revPBE+D3 relaxation in a fixed cell for the elastic constants, 2 runs (2 atoms, 7,935 k-points, 3 steps): 11 to 22 s each on 16 vCPUs.", "Together these used 9.2 vCPU-minutes."]}}